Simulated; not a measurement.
{"formula": "La4FeIn", "space_group": "Immm", "property": "orbital make-up of the electronic states", "method": {"name": "r²SCAN, with Löwdin's projections of the states", "program": "our DFT code", "known_error": "In our tests on 61 crystals, our DFT code and VASP agreed within 0.05 eV on a centre and 1 point on a share nine times in ten, but another choice of orbitals often changes a share by 10 to 60% of itself, and typically moves a centre by 0.1 eV, or by 0.3 for an early metal's d and 0.7 for a metal's p."}, "notes": ["Our DFT code projects the states on free atoms' orbitals, made orthogonal by Löwdin's method, and our own script averages over energy, so counts and shares are approximate.", "A shell's centre is the mean energy of the middle 80% of its filled states, over all its element's atoms, and its marks are the means around their 10% and 90% points. Its count includes its share of the bonds, so a formally empty shell has one too.", "Energies are from the Fermi level, and states are counted down to −12 eV, or −17 for La 5d, In 5s and In 5p. A shell may have gaps between its marks, so its centre is a mean and needn't be a level. Weight in a distant band can pull a mark far out, and the centre too.", "Densities of states are of both spins, and are converged to about 5%, except beside narrow peaks and in dips. Those at the Fermi level are averaged over about 0.1 eV, so beside a steep edge they take in its tail.", "The rest of the states lies in shells that aren't named, such as most elements' outer s, or in no orbital, as between the atoms. Most metals' empty p shells aren't projected on, so their neighbours' counts and shares take in part of that weight.", "The d shell of La is wide enough to take in part of the neighbours' states, so its weight in the filled states and at the Fermi level can be too high.", "The f shell of La is empty in the free atom, so its count is mixed in from other states, and its weight in the filled states and at the Fermi level depends much on the projection.", "These states are calculated without spin–orbit coupling, which would split In 5p.", "The remaining notes are on the crystal's structure and ground state.", "r²SCAN puts the magnetic metals Cr, Fe and Co too low in energy beside many of their compounds, so one that has been made can seem unstable, most of all where that element is among its competing phases.", "r²SCAN can give a metal moments that are too large, or that the real one lacks, and can choose the wrong order."], "values": {"filled_shells": {"La 5d": {"electrons_per_atom": 2.3, "centre_eV": -1.36, "lower_mark_eV": -3.5, "upper_mark_eV": -0.3}, "La 4f": {"electrons_per_atom": 0.1, "centre_eV": -1.02, "lower_mark_eV": -2.7, "upper_mark_eV": -0.2}, "Fe 3d": {"electrons_per_atom": 6.7, "centre_eV": -2.31, "lower_mark_eV": -3.5, "upper_mark_eV": -0.8}, "In 5s": {"electrons_per_atom": 1.2, "centre_eV": -5.24, "lower_mark_eV": -5.5, "upper_mark_eV": -4.1}, "In 5p": {"electrons_per_atom": 2.2, "centre_eV": -1.23, "lower_mark_eV": -2.2, "upper_mark_eV": -0.4}}, "states_at_the_fermi_level_per_eV_per_atom": 0.82, "mean_states_per_eV_per_atom_in_ranges_from_the_fermi_level": {"−1.5 to 0 eV": 1.16, "−0.3 to 0 eV": 0.73, "0 to 0.3 eV": 1.06, "0 to 1.5 eV": 1.46}, "shares_at_the_fermi_level_percent": {"La 5d": 65, "Fe 3d": 9, "La 4f": 8, "In 5p": 7, "the rest": 11}, "states_at_the_fermi_level_per_eV_per_atom_of_its_element": {"La 5d": 0.8, "La 4f": 0.093, "Fe 3d": 0.45, "In 5s": 0.023, "In 5p": 0.35}}, "structure": {"cell": {"a": 6.14, "b": 7.404, "c": 16.026}, "sites": [["La", "4g", 0, 0.2811, 0], ["La", "4i", 0, 0, 0.188], ["La", "8l", 0, 0.2369, 0.3802], ["Fe", "4e", 0.3093, 0, 0], ["In", "4j", 0.5, 0, 0.3048]], "relaxed_in": "r²SCAN", "starting_structure": "a guess, made by putting other elements into a known structure and scaling its cell"}, "ground_state": {"method": "r²SCAN", "program": "our DFT code", "energy_above_hull_meV_per_atom": 79, "magnetic_order": "antiferromagnetic"}, "notes_on_the_results": {"notes": ["Within 1.5 eV of the Fermi level the density of states, per eV and atom and averaged over about 0.1 eV, is highest (2.08) at the upper end of that range. Within 1.5 eV of the Fermi level it is lowest (0.70) at −0.15 eV.", "The remaining notes are on the crystal's structure and ground state.", "The crystal's relaxation began in space group C2/c with 12 atoms in the primitive cell, and ended within 0.03 Å of the higher symmetry of space group Immm."]}, "run_times": {"this_property": ["Our DFT code, r²SCAN single point with density of states (24 atoms, 90 k-points, 396-point k-mesh for the density of states, spin-polarised): 18 min on 16 vCPUs (Intel Xeon)."]}}